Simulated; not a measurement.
{"formula": "MnCoAs", "space_group": "Pnma", "property": "surface energy and work function", "of": {"face": "(1 0 0)", "termination": "Mn, with Co at 0.69 Å beneath it as cut"}, "method": {"name": "r²SCAN on a slab", "program": "dft"}, "notes": ["The slab is bare and stoichiometric. A learned potential (PET-OMat) chose its cut and starting positions, from which r²SCAN relaxed it.", "The remaining notes are on the crystal's structure and ground state.", "A real form can lie above another if it is made at high pressure or temperature. DFT can also misrank two forms, as r²SCAN puts rutile above anatase, and hcp Co above bcc.", "r²SCAN puts the magnetic metals Cr, Fe and Co too low in energy beside many of their compounds, so one that has been made can seem unstable, most of all where that element is among its competing phases.", "r²SCAN can give a metal moments that are too large, or that the real one lacks, and can choose the wrong order.", "r²SCAN's large moments on Mn made several metals' volumes over 5% too large in our tests."], "caution": "Some of these results are doubtful; see the notes after them.", "values": {"surface_energy_J_per_m2": null, "work_function_eV": null}, "structure": {"cell": {"a": 6.278, "b": 3.668, "c": 6.921}, "sites": [["Mn", "4c", 0.0274, 0.25, 0.1745], ["Co", "4c", 0.1374, 0.25, 0.5628], ["As", "4c", 0.264, 0.25, 0.8757]], "relaxed_in": "r²SCAN", "starting_structure": "a calculated one from the Materials Project", "slab": {"atoms": 24, "thickness_A": 12.6, "surface_cell": {"a": 3.67, "b": 6.92, "gamma": 90.0}}}, "ground_state": {"method": "r²SCAN", "program": "dft", "energy_above_hull_meV_per_atom": 37, "magnetic_order": "ferrimagnetic"}, "notes_on_the_results": {"notes": ["The slab, or the cell that it's set against, may not have kept the crystal's state of spins and orbitals. So its figures are unreliable, and none is given as a value.", "The cut breaks 23.6 Mn–Co (2.78 to 2.95 Å), 15.8 Mn–As (2.61 Å), 7.9 Co–As (2.38 Å), 7.9 Co–Co (2.66 Å) and 7.9 Mn–Mn (3.05 Å) bonds per nm², for the two new faces together.", "The remaining notes are on the crystal's structure and ground state.", "The crystal lies 37 meV per atom above another structure of this formula, one built by analogy in space group P4/nmm."], "on_the_method": {"known_error": "None applies, since it gives no value."}}, "run_times": {"this_property": ["The learned potential PET-OMat, first guess at the structure, which DFT may not use (12 atoms): 11 s on 4 vCPUs (AMD EPYC).", "The learned potential PET-OMat, screening and relaxations of candidate slabs, 4 runs (at most 96 atoms): from 62 s (1 face) to 2.9 min (13 faces) on 16 vCPUs, summing to 6.4 min.", "r²SCAN relaxation in a fixed cell, 3 runs (spin-polarised, cell with vacuum): from 1.8 min (36 atoms, 40 k-points, 6 steps) to 3.5 min (24 atoms, 60 k-points, 6 steps) on 16 vCPUs, summing to 8.0 min.", "r²SCAN single point, 4 runs (spin-polarised): from 67 s (12 atoms, 1,350 k-points) to 3.5 min (36 atoms, 90 k-points, cell with vacuum) on 16 vCPUs (Intel Xeon), summing to 8.6 min.", "r²SCAN single point, 2 runs (12 atoms, spin-polarised): 1.8 min (1,320 k-points) and 2.8 min (1,260 k-points) on 4 vCPUs.", "Together these used 6.5 vCPU-hours.", "These runs were for 3 cuts of its faces together."]}}